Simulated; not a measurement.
{"formula": "La2MgTiO6", "space_group": "C2/m", "property": "orbital make-up of the electronic states", "method": {"name": "r²SCAN, with Löwdin's projections of the states", "program": "our DFT code", "known_error": "In our tests on 61 crystals, our DFT code and VASP agreed within 0.05 eV on a centre and 1 point on a share nine times in ten, but another choice of orbitals often changes a share by 10 to 60% of itself, and typically moves a centre by 0.1 eV, or by 0.3 for an early metal's d and 0.7 for a metal's p."}, "notes": ["Our DFT code projects the states on free atoms' orbitals, made orthogonal by Löwdin's method, and our own script averages over energy, so counts and shares are approximate.", "A shell's centre is the mean energy of the middle 80% of its filled states, over all its element's atoms, and its marks are the means around their 10% and 90% points. Its count includes its share of the bonds, so a formally empty shell has one too.", "What a shell has below the lowest energy that is counted, as in the 2s bands of N, O and F, is left out, so its count can be short.", "Energies are from the valence-band top, and states are counted down to −12 eV. A shell may have gaps between its marks, so its centre is a mean and needn't be a level. Weight in a distant band can pull a mark far out, and the centre too.", "The shares of the highest filled and the lowest empty state are means over any states that are degenerate with them. Those within 0.3 eV can differ, since a flatter band nearby can outweigh that state.", "The rest of the states lies in shells that aren't named, such as most elements' outer s, or in no orbital, as between the atoms. Most metals' empty p shells aren't projected on, so their neighbours' counts and shares take in part of that weight.", "The d shell of La is wide enough to take in part of the neighbours' states, so its weight in the filled states can be too high.", "The f shell of La is empty in the free atom, so its count is mixed in from other states, and its weight in the filled states depends much on the projection.", "r²SCAN puts the empty f levels of La too low, so their share of the lowest empty states can be too high.", "The remaining notes are on the crystal's structure and ground state.", "In a wide-gap oxide of Ti, V, Nb, Ta, Mo or W, the gap in r²SCAN is typically 0 to 15% below the measured edge of absorption, by our tests."], "values": {"filled_shells": {"La 5d": {"electrons_per_atom": 1.1, "centre_eV": -2.43, "lower_mark_eV": -3.7, "upper_mark_eV": -0.8}, "La 4f": {"electrons_per_atom": 0.2, "centre_eV": -1.5, "lower_mark_eV": -3.2, "upper_mark_eV": -0.5}, "Ti 3d": {"electrons_per_atom": 1.9, "centre_eV": -2.9, "lower_mark_eV": -3.9, "upper_mark_eV": -1.8}, "O 2p": {"electrons_per_atom": 4.9, "centre_eV": -1.85, "lower_mark_eV": -3.5, "upper_mark_eV": -0.4}}, "shares_within_0.3_eV_of_the_valence_band_top_percent": {"O 2p": 93, "La 5d": 2, "La 4f": 1, "Ti 3d": 1, "the rest": 3}, "shares_within_0.3_eV_of_the_conduction_band_bottom_percent": {"Ti 3d": 73, "O 2p": 11, "La 5d": 7, "La 4f": 7, "the rest": 2}, "shares_of_the_highest_filled_state_percent": {"O 2p": 97, "La 5d": 1, "the rest": 2}, "shares_of_the_lowest_empty_state_percent": {"Ti 3d": 75, "La 4f": 10, "La 5d": 8, "O 2p": 5, "the rest": 2}}, "structure": {"cell": {"a": 9.626, "b": 5.537, "c": 5.593, "beta": 125.38}, "sites": [["La", "4i", 0.2505, 0, 0.7419], ["Mg", "2a", 0, 0, 0], ["Ti", "2d", 0, 0.5, 0.5], ["O", "4i", 0.2575, 0, 0.1733], ["O", "8j", 0.0459, 0.2548, 0.303]], "relaxed_in": "r²SCAN", "starting_structure": "a calculated one from the Alexandria database"}, "ground_state": {"method": "r²SCAN", "program": "our DFT code", "energy_above_hull_meV_per_atom": 5, "magnetic_order": "none"}, "notes_on_the_results": {"notes": ["The remaining notes are on the crystal's structure and ground state.", "The crystal lies 5 meV per atom above another structure of this formula, a measured one (COD 1521493) in space group P2_1/c."]}, "run_times": {"this_property": ["Our DFT code, r²SCAN single point with density of states (10 atoms, 7×7×7 k-mesh, 14×14×14 k-mesh for the density of states): 21 s on 16 vCPUs (AMD EPYC)."]}}